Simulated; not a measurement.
{"material": "amorphous SiO₂/largely crystalline HfO₂ with an oxide layer of 50% Ta and 50% W, at 3.6×10¹⁴ cations/cm²", "family": "thinner and thicker dipole layers between amorphous silica and largely crystalline hafnia", "design": {"dopant": "W", "codopant": "Ta", "share": 50, "cations": 4}, "added_cations_1e14_per_cm2": {"Ta": 1.81, "W": 1.81}, "method": "Learned potentials made this structure. NEP89 quenched the two films, and PET-MAD relaxed them, and then, with every mass set to 25 u, melted the middle of the stack at 5000 K, held it at 3200 K for 4.5 ps, cooled it to 1400 K in 9 ps and then to 100 K, and relaxed it. r²SCAN at 500 eV (PAW, Γ point, dipole correction) then relaxed it for up to 12 steps, towards 0.12 eV/Å. Atoms tagged 0 stayed where the potentials put them, and those tagged 2 moved as one body. The undoped stacks' and crystalline oxides' values were calculated beforehand in the DFT code, with the same PAW files. A threshold shift is the vacuum step of a blank, which is the same stack with a layer of HfO₂, less this stack's. The blank's layer has as many cations as this one. What HSE06 adds to the blank is taken from a blank with eight. No cell was tested for whether bonds still join the silica to the hafnia.", "check_against_measurements": "At this dose the method failed its check. With La, Al and Y, mean shifts from the blank were 0.165 V off, where predicting no shift gives 0.166, though the three came out in the measured order. From the stack with no layer, which wasn't the check's zero, they were 0.05 V off. The measured values were interpolated or scaled from other doses, and the other elements and quantities are unchecked at this one. Measured with Ta alone, in other stacks: about +0.1 V from a cap of unknown dose (Sato et al., VLSI Symposium 2008). No measured shift was compared for W.", "limits": "There is no silicon channel, gate metal or fixed charge, and the layer was put at the interface by hand. The potentials have no explicit long-range electrostatics. PET-MAD's energies favour large dipoles more than r²SCAN's do, so it probably exaggerates differences between layers. The slab's free faces can set its gap. The melt's height is fixed by an assumed volume for each oxide, which the added thickness mostly repeats.", "note": "This is one small glass. Its step scatters from glass to glass by 0.6 to 1.2 V, depending on the layer, so only the mean of many is a prediction. A state's shares are as the DFT code divides it among the atoms, and another division would give other shares.", "zero_of_the_shifts": "The blank only adds HfO₂ to HfO₂, which should shift nothing, yet its vacuum step lies 0.21 ± 0.05 V from that of the stack with no layer, for an unknown cause. So the zero of these shifts is unsure by about that much, and those from the blank were mostly more negative than the measured ones. This layer's mean shift is negative from the blank and positive from the stack with no layer, so the calculation doesn't show which way it moves a threshold.", "threshold_shift_of_all_cells_V": {"mean": -0.165, "standard_error": 0.078, "cells": 126, "mean_from_the_stack_with_no_layer": 0.047}, "r2SCAN": {"vacuum_step_hafnia_less_silica_eV": -1.68, "slab_gap_eV": 2.939, "highest_filled_state_shares": {"O": 0.94, "Si": 0.02, "Hf": 0.04, "W": 0.0, "Ta": 0.0}, "lowest_empty_state_shares": {"O": 0.37, "Si": 0.0, "Hf": 0.08, "W": 0.54, "Ta": 0.01}, "threshold_shift_V": 0.337, "largest_force_left_eV_per_angstrom": 0.165, "dopants": {"Ta": {"effective_coordination_number": 4.47, "oxygen_bond_angstrom": 1.901, "share_of_its_oxygens_on_Si": 0.1, "share_of_its_oxygens_on_Hf": 0.9}, "W": {"effective_coordination_number": 4.21, "oxygen_bond_angstrom": 1.814, "share_of_its_oxygens_on_Si": 0.0, "share_of_its_oxygens_on_Hf": 0.89}}, "Si_O_Si_bridges": 45, "oxygens_on_one_Si": 6, "O_O_bonds": 0}, "structure_from_the_learned_potentials": {"cell_angstrom": [10.5, 10.5, 28.0], "elements": "O O O O O Si Si O Si Si Si O Si Si O O O Si O Si Si O O Si Si Si O O O O O Si O O O O O O O O Si O O O Si O O O O O O O O Si O O O Si Si O Si Si Si O Si O Si O O O O O Hf O O O Hf O Hf O O O O O O O Hf O O O Hf Hf O O O O Hf O O O O O O Hf Hf O Hf O Hf O O Hf O O Hf Hf O O Hf O Hf O Hf O Hf O Hf O O Hf O Hf O O Hf O O O O O O O Hf Hf O O O O W O Ta O O Ta O O W O O", "tags": "101011000000111100101101001100010011001110100001010111001011010010110110211222221212112212212221212111111112222111222112211211122212121221211211111111111111111", "positions_angstrom": [[9.913, 7.433, 10.535], [6.463, 9.793, 5.016], [8.212, 6.0, 11.953], [7.145, 3.904, 5.397], [5.488, 5.72, 12.146], [9.29, 0.81, 8.762], [5.062, 9.721, 5.854], [4.737, 3.018, 5.94], [2.286, 0.317, 5.934], [1.471, 7.931, 7.203], [6.609, 5.971, 8.29], [3.157, 4.156, 7.67], [1.945, 5.726, 11.672], [9.587, 5.888, 11.049], [1.23, 8.112, 8.776], [9.841, 6.271, 16.236], [5.326, 6.929, 7.915], [5.747, 4.28, 6.132], [1.875, 7.236, 12.187], [3.699, 2.698, 7.13], [0.235, 8.684, 9.886], [4.891, 2.363, 10.931], [3.79, 0.089, 5.298], [4.402, 5.571, 13.346], [8.681, 3.822, 5.965], [6.807, 9.943, 8.284], [9.771, 9.912, 9.464], [9.85, 7.281, 13.616], [4.597, 8.189, 5.745], [6.177, 4.528, 7.683], [0.676, 4.201, 8.309], [3.799, 1.959, 9.837], [8.748, 3.639, 7.585], [8.982, 10.395, 5.077], [0.37, 5.228, 11.806], [6.714, 6.058, 9.876], [1.889, 9.407, 6.646], [8.011, 6.479, 7.569], [9.746, 2.193, 9.494], [7.656, 0.763, 8.736], [2.163, 4.278, 8.979], [4.516, 2.015, 8.349], [7.272, 2.611, 12.063], [9.978, 0.842, 7.294], [9.97, 1.032, 5.678], [5.452, 10.163, 7.394], [8.366, 7.775, 5.254], [2.52, 2.957, 9.848], [2.732, 6.909, 6.951], [1.249, 9.369, 10.976], [0.962, 0.732, 5.07], [2.572, 10.017, 12.857], [3.134, 0.541, 10.242], [2.853, 9.847, 11.284], [9.45, 2.54, 5.318], [2.49, 1.681, 6.808], [4.143, 8.87, 11.037], [7.912, 9.303, 5.595], [5.744, 9.192, 11.042], [6.373, 9.099, 9.554], [9.066, 6.73, 6.309], [6.722, 6.447, 11.435], [4.341, 6.862, 6.605], [4.889, 5.607, 5.7], [5.916, 1.721, 12.013], [9.337, 5.275, 5.627], [9.729, 3.701, 8.858], [6.063, 0.133, 11.665], [0.046, 7.358, 6.639], [2.299, 5.504, 10.058], [9.217, 4.848, 9.868], [7.828, 9.237, 7.229], [9.641, 9.338, 21.444], [4.162, 5.996, 19.265], [5.03, 7.32, 16.495], [0.254, 0.588, 21.164], [6.972, 7.588, 22.535], [5.821, 2.338, 22.974], [4.381, 2.336, 21.454], [3.013, 9.33, 22.916], [8.884, 8.927, 16.608], [0.569, 5.839, 22.98], [0.71, 7.552, 18.204], [5.821, 5.842, 22.974], [1.714, 5.627, 19.343], [7.265, 6.746, 15.233], [6.973, 4.089, 22.54], [3.012, 5.833, 22.928], [0.712, 2.062, 15.673], [0.254, 4.086, 21.167], [9.638, 2.338, 21.446], [2.713, 7.467, 18.903], [2.976, 0.587, 20.969], [5.501, 4.086, 21.158], [3.012, 2.329, 22.933], [1.394, 0.949, 18.146], [9.64, 5.838, 21.443], [4.058, 2.333, 19.218], [0.569, 2.336, 22.984], [1.554, 3.589, 17.837], [2.951, 8.841, 17.251], [3.921, 9.2, 19.412], [6.546, 8.013, 11.801], [7.034, 3.044, 14.043], [8.277, 3.972, 18.85], [9.257, 0.97, 17.06], [1.007, 8.758, 13.184], [5.502, 7.584, 21.148], [4.384, 5.834, 21.453], [2.979, 7.574, 20.968], [8.26, 2.342, 22.912], [3.266, 0.366, 18.548], [1.637, 8.292, 14.961], [6.976, 2.273, 18.823], [1.721, 7.584, 22.553], [1.719, 4.083, 22.56], [8.229, 4.088, 20.955], [2.424, 6.157, 16.835], [5.807, 5.362, 16.409], [8.229, 0.592, 20.955], [6.97, 0.589, 22.537], [9.378, 9.505, 19.347], [6.692, 8.624, 16.647], [8.26, 9.339, 22.904], [0.529, 5.433, 17.749], [6.73, 10.163, 17.906], [8.192, 0.606, 18.844], [2.976, 4.076, 20.976], [0.57, 9.336, 22.981], [4.386, 9.335, 21.446], [8.306, 1.653, 14.635], [1.721, 0.584, 22.555], [5.45, 1.923, 13.56], [0.257, 7.589, 21.159], [3.18, 4.258, 18.89], [5.821, 9.338, 22.967], [8.261, 5.842, 22.907], [9.531, 2.261, 19.304], [8.231, 7.586, 20.952], [6.734, 4.803, 18.054], [9.449, 5.738, 19.127], [5.499, 0.588, 21.152], [5.485, 2.445, 17.474], [9.208, 7.841, 18.331], [3.055, 4.957, 12.616], [7.361, 7.302, 17.903], [3.893, 6.876, 14.18], [4.343, 4.134, 17.197], [0.272, 2.158, 17.302], [8.659, 4.559, 14.225], [3.097, 7.566, 15.827], [9.658, 3.814, 17.306], [9.993, 9.95, 13.903], [8.795, 10.461, 15.207], [5.301, 4.739, 14.444], [6.56, 3.282, 16.041], [8.916, 6.24, 14.699], [4.377, 0.895, 17.049], [7.144, 9.68, 14.935]]}, "structure_after_r2SCAN": {"cell_angstrom": [10.5, 10.5, 28.0], "elements": "O O O O O Si Si O Si Si Si O Si Si O O O Si O Si Si O O Si Si Si O O O O O Si O O O O O O O O Si O O O Si O O O O O O O O Si O O O Si Si O Si Si Si O Si O Si O O O O O Hf O O O Hf O Hf O O O O O O O Hf O O O Hf Hf O O O O Hf O O O O O O Hf Hf O Hf O Hf O O Hf O O Hf Hf O O Hf O Hf O Hf O Hf O Hf O O Hf O Hf O O Hf O O O O O O O Hf Hf O O O O W O Ta O O Ta O O W O O", "tags": "101011000000111100101101001100010011001110100001010111001011010010110110211222221212112212212221212111111112222111222112211211122212121221211211111111111111111", "positions_angstrom": [[9.994, 7.387, 10.586], [6.463, 9.793, 5.016], [8.314, 5.95, 11.978], [7.145, 3.904, 5.397], [5.64, 5.551, 12.123], [9.315, 0.783, 8.775], [5.062, 9.721, 5.854], [4.737, 3.018, 5.94], [2.286, 0.317, 5.934], [1.471, 7.931, 7.203], [6.609, 5.971, 8.29], [3.157, 4.156, 7.67], [2.069, 5.598, 11.691], [9.685, 5.832, 11.076], [1.243, 8.098, 8.778], [10.098, 6.038, 16.42], [5.326, 6.929, 7.915], [5.747, 4.28, 6.132], [2.048, 7.099, 12.231], [3.699, 2.698, 7.13], [0.28, 8.655, 9.921], [4.875, 2.28, 10.972], [3.79, 0.089, 5.298], [4.59, 5.347, 13.328], [8.681, 3.822, 5.965], [6.807, 9.943, 8.284], [9.833, 9.902, 9.497], [10.067, 7.046, 13.775], [4.597, 8.189, 5.745], [6.177, 4.528, 7.683], [0.676, 4.201, 8.309], [3.804, 1.908, 9.836], [8.748, 3.639, 7.585], [8.982, 10.395, 5.077], [0.474, 5.149, 11.815], [6.78, 6.025, 9.868], [1.889, 9.407, 6.646], [8.011, 6.479, 7.569], [9.769, 2.175, 9.492], [7.677, 0.738, 8.763], [2.169, 4.232, 8.976], [4.516, 2.015, 8.349], [7.336, 2.475, 11.995], [9.978, 0.842, 7.294], [9.97, 1.032, 5.678], [5.452, 10.163, 7.394], [8.366, 7.775, 5.254], [2.51, 2.89, 9.828], [2.732, 6.909, 6.951], [1.33, 9.264, 11.016], [0.962, 0.732, 5.07], [2.729, 9.912, 12.849], [3.161, 0.468, 10.212], [2.926, 9.765, 11.256], [9.45, 2.54, 5.318], [2.49, 1.681, 6.808], [4.186, 8.769, 10.959], [7.912, 9.303, 5.595], [5.784, 9.088, 11.003], [6.426, 9.029, 9.522], [9.066, 6.73, 6.309], [6.828, 6.366, 11.432], [4.341, 6.862, 6.605], [4.889, 5.607, 5.7], [5.956, 1.612, 11.99], [9.337, 5.275, 5.627], [9.736, 3.678, 8.854], [6.08, 0.036, 11.614], [0.046, 7.358, 6.639], [2.379, 5.43, 10.07], [9.269, 4.816, 9.893], [7.828, 9.237, 7.229], [10.066, 8.974, 21.447], [4.595, 5.587, 19.259], [5.318, 6.997, 16.581], [0.679, 0.224, 21.168], [7.398, 7.224, 22.538], [6.247, 1.974, 22.977], [4.807, 1.972, 21.458], [3.438, 8.966, 22.92], [9.131, 8.642, 16.612], [0.994, 5.474, 22.983], [1.127, 7.212, 18.302], [6.247, 5.477, 22.977], [2.161, 5.256, 19.347], [7.514, 6.622, 15.377], [7.399, 3.725, 22.543], [3.437, 5.469, 22.931], [1.178, 1.713, 15.659], [0.68, 3.722, 21.171], [10.064, 1.974, 21.45], [3.167, 7.09, 18.925], [3.401, 0.222, 20.972], [5.927, 3.722, 21.162], [3.438, 1.964, 22.936], [1.7, 0.612, 18.178], [10.065, 5.474, 21.446], [4.472, 1.879, 19.22], [0.995, 1.971, 22.987], [1.968, 3.248, 17.822], [3.255, 8.539, 17.316], [4.382, 8.834, 19.407], [6.577, 7.922, 11.791], [7.25, 2.807, 13.998], [8.668, 3.706, 18.802], [9.626, 0.712, 17.013], [1.255, 8.607, 13.261], [5.928, 7.22, 21.152], [4.81, 5.47, 21.457], [3.404, 7.21, 20.972], [8.686, 1.978, 22.915], [3.565, -0.044, 18.561], [1.952, 8.11, 15.009], [7.374, 2.084, 18.835], [2.147, 7.219, 22.557], [2.145, 3.719, 22.563], [8.655, 3.724, 20.958], [2.757, 5.835, 16.771], [6.024, 4.952, 16.395], [8.654, 0.228, 20.958], [7.395, 0.225, 22.541], [9.779, 9.219, 19.308], [6.944, 8.395, 16.74], [8.686, 8.975, 22.908], [0.943, 5.132, 17.792], [7.043, 10.286, 17.676], [8.608, 0.355, 18.846], [3.402, 3.712, 20.979], [0.996, 8.972, 22.984], [4.812, 8.97, 21.449], [8.541, 1.413, 14.558], [2.147, 0.22, 22.559], [5.604, 1.75, 13.572], [0.683, 7.225, 21.163], [3.589, 3.828, 18.916], [6.247, 8.974, 22.971], [8.687, 5.478, 22.91], [9.919, 1.931, 19.289], [8.657, 7.222, 20.956], [7.454, 4.75, 17.706], [9.855, 5.422, 19.171], [5.925, 0.224, 21.156], [5.894, 1.828, 17.444], [9.564, 7.547, 18.31], [3.197, 4.803, 12.613], [7.592, 7.444, 18.278], [4.163, 6.662, 14.185], [4.808, 3.683, 17.325], [0.684, 1.846, 17.271], [8.798, 4.404, 14.314], [3.4, 7.31, 15.846], [10.084, 3.497, 17.298], [10.186, 9.714, 13.939], [8.991, 10.242, 15.228], [5.525, 4.493, 14.4], [6.766, 2.877, 16.004], [9.143, 6.045, 14.883], [4.544, 0.48, 16.994], [7.347, 9.45, 14.985]]}, "run_times": ["melt and quench of 2 cells with the learned potential PET-MAD, 64 runs (159 atoms): 2,509 to 5,052 s each on 4 vCPUs (AMD EPYC, Intel Xeon).", "r²SCAN relaxation, 128 runs (159 atoms): 104 to 680 s each on 16 vCPUs (AMD EPYC, Intel Xeon).", "HSE06 single point, 4 runs (159 atoms): 399 to 726 s each on 16 vCPUs (AMD EPYC)."]}